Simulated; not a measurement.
{"formula": "Cs3KNa2As2", "space_group": "P3m1", "property": "orbital make-up of the electronic states", "method": {"name": "r²SCAN+rVV10, with Löwdin's projections of the states", "program": "our DFT code", "known_error": "In our tests on 61 crystals, our DFT code and VASP agreed within 0.05 eV on a centre and 1 point on a share nine times in ten, but another choice of orbitals often changes a share by 10 to 60% of itself, and typically moves a centre by 0.1 eV, or by 0.3 for an early metal's d and 0.7 for a metal's p."}, "notes": ["Our DFT code projects the states on free atoms' orbitals, made orthogonal by Löwdin's method, and our own script averages over energy, so counts and shares are approximate.", "A shell's centre is the mean energy of the middle 80% of its filled states, over all its element's atoms, and its marks are the means around their 10% and 90% points. Its count includes its share of the bonds, so a formally empty shell has one too.", "Energies are from the valence-band top, and states are counted down to −17 eV. A shell may have gaps between its marks, so its centre is a mean and needn't be a level. Weight in a distant band can pull a mark far out, and the centre too.", "The shares of the highest filled and the lowest empty state are means over any states that are degenerate with them. Those within 0.3 eV can differ, since a flatter band nearby can outweigh that state.", "The empty d shell of Cs isn't projected on, so the other atoms' shares take in part of that weight.", "These states are calculated without spin–orbit coupling, which would split Cs 5p."], "caution": "Some of these results are doubtful; see the notes after them.", "values": {"filled_shells": {"Cs 5p": {"electrons_per_atom": 5.9, "centre_eV": -9.57, "lower_mark_eV": -10.2, "upper_mark_eV": -8.9}, "K 3p": {"electrons_per_atom": 6.0, "centre_eV": -15.05, "lower_mark_eV": -15.1, "upper_mark_eV": -15.0}, "As 4s": {"electrons_per_atom": 1.8, "centre_eV": -8.44, "lower_mark_eV": -9.8, "upper_mark_eV": -8.1}, "As 4p": {"electrons_per_atom": 4.8, "centre_eV": -0.4, "lower_mark_eV": -1.0, "upper_mark_eV": -0.1}}, "shares_within_0.3_eV_of_the_valence_band_top_percent": {"As 4p": 88, "the rest": 12}, "shares_within_0.3_eV_of_the_conduction_band_bottom_percent": {"As 4s": 16, "As 4p": 11, "the rest": 73}, "shares_of_the_highest_filled_state_percent": {"As 4p": 91, "the rest": 9}, "shares_of_the_lowest_empty_state_percent": {"As 4s": 19, "the rest": 81}}, "structure": {"cell": {"a": 5.389, "c": 11.906}, "sites": [["Cs", "1a", 0, 0, 0], ["Cs", "1a", 0, 0, 0.3254], ["Cs", "1b", "1/3", "2/3", 0.5134], ["K", "1b", "1/3", "2/3", 0.8265], ["Na", "1c", "2/3", "1/3", 0.1601], ["Na", "1c", "2/3", "1/3", 0.6862], ["As", "1a", 0, 0, 0.6826], ["As", "1b", "1/3", "2/3", 0.1621]], "relaxed_in": "r²SCAN+rVV10", "starting_structure": "a calculated one from the Open Quantum Materials Database"}, "ground_state": {"method": "r²SCAN+rVV10", "program": "our DFT code", "energy_above_hull_meV_per_atom": 12, "magnetic_order": "none"}, "notes_on_the_results": {"notes": ["The highest energy at which Cs 5p holds most of the states is −9.02 eV, and the next band begins 0.40 eV above that. The highest energy at which K 3p holds most of the states is −15.02 eV, and the next band begins 4.65 eV above that.", "The rest of the states lies in shells that aren't named, such as most elements' outer s, or in no orbital, as between the atoms. At the conduction-band bottom it is so large that the named shells are a poor description. Most metals' empty p shells aren't projected on, so their neighbours' counts and shares take in part of that weight.", "The remaining notes are on the crystal's structure and ground state.", "At its size, the gap in r²SCAN+rVV10 is typically 20 to 40% too narrow, by our tests, and can be under half the real one."]}, "run_times": {"this_property": ["Our DFT code, r²SCAN+rVV10 single point with density of states (8 atoms, 108 k-points, 720-point k-mesh for the density of states): 29 s on 16 vCPUs (Intel Xeon)."]}}